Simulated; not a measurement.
{"formula": "C16H20BrN", "space_group": "P2_1", "property": "relaxed structure and formation energy", "method": {"name": "r²SCAN+rVV10", "program": "dft", "known_error": "On molecular and organic crystals with hydrogen in our tests, none with a Hubbard U, it put 14 formation energies 0.1 eV per atom below their measured enthalpies, and made volumes 5% too small, on average. Its competing phases and elements may have used any of our builds. Put on one zero, their energies agreed within 0.13 meV per atom in nine of ten, but about one magnetic run in fifty ended in another state."}, "notes": ["The hull is built from a list of measured and predicted phases of these elements, in the same method. Most of those were relaxed by a learned potential and then loosely by DFT, which in a few left the potential's cell as it was.", "The formation energy leaves out zero-point energy, which matters with so much hydrogen.", "The cohesive energy is relative to free atoms, and not to free molecules.", "An organic compound can lie far above the hull and still keep, since its bonds change only over high barriers.", "The groups are judged by their atoms' distances, and leave out bonds to metals.", "A label such as C1 counts that element's sites, in the structure's order.", "The formation energy is relative to graphite, H₂ molecules, N₂ molecules and solid Br₂.", "Our list of phases has no other structure of this formula, so none was compared.", "In a crystal of molecules, the gap in r²SCAN+rVV10 was typically 35 to 45% narrower than by G₀W₀ in our tests."], "values": {"formation_energy_eV_per_atom": -0.079, "energy_above_hull_meV_per_atom": 151, "cohesive_energy_eV_per_atom": 4.72, "band_gap_eV": 3.69, "gap_is_direct": false, "least_direct_gap_eV": 3.71, "density_g_per_cm3": 1.5, "volume_Å3_per_atom": 8.93, "magnetic_order": "none", "covalent_groups_of_non_metals_per_formula_unit": {"C16H20BrN": 1}, "dimensions_of_bonding": 0, "is_polar": true, "nearest_neighbours_Å": {"C–H": 1.08, "C–N": 1.29, "C–C": 1.38, "C–Br": 1.91}, "neighbours": {"C1": "4 C at 1.50 to 1.56 Å", "C2": "3 C (1 at 1.38, 1 at 1.40 and 1 at 1.50 Å)", "C3 and C5": "1 N at 1.29 to 1.41 Å and 2 C at 1.39 to 1.52 Å", "C4, C10 and C11": "2 H at 1.09 to 1.10 Å (106 to 107° apart) and 2 C at 1.48 to 1.55 Å (C–C–C 111°)", "C6, C7 and C16": "3 H at 1.09 Å and 1 C at 1.52 to 1.53 Å", "C8 and C12": "1 H at 1.09 to 1.10 Å and 3 C at 1.52 to 1.56 Å", "C9, C13 and C15": "1 H at 1.08 Å and 2 C at 1.38 to 1.40 Å (C–C–C 117 to 119°)", "C14": "2 C at 1.39 and 1.40 Å (123° apart) and 1 Br at 1.91 Å", "H1, H2, H3, H4, H5, H6, H7, H8, H9, H10, H11, H12, H13, H14, H15, H16, H17, H18, H19 and H20": "1 C at 1.08 to 1.10 Å", "N": "2 C at 1.29 and 1.41 Å (106° apart)", "Br": "1 C at 1.91 Å"}, "lowest_mixture_of_other_formulas": [{"formula": "CH4", "space_group": "I-43m", "share_of_atoms": 0.526, "formation_energy_eV_per_atom": -0.258, "structure_is_from": "the Materials Project"}, {"formula": "C", "share_of_atoms": 0.316}, {"formula": "NH4Br", "space_group": "P-43m", "share_of_atoms": 0.158, "formation_energy_eV_per_atom": -0.6, "structure_is_from": "the Materials Project"}], "energy_above_that_mixture_meV_per_atom": 151}, "structure": {"cell": {"a": 9.37, "b": 6.515, "c": 11.125, "beta": 88.86}, "sites": [["C", "2a", 0.0661, 0, 0.2777], ["C", "2a", 0.0884, 0.5155, 0.7555], ["C", "2a", 0.0912, 0.2199, 0.3172], ["C", "2a", 0.0918, 0.8655, 0.3896], ["C", "2a", 0.1286, 0.7213, 0.739], ["C", "2a", 0.1309, 0.0614, 0.0568], ["C", "2a", 0.1688, 0.7118, 0.1443], ["C", "2a", 0.1671, 0.9419, 0.1698], ["C", "2a", 0.1855, 0.3734, 0.7973], ["C", "2a", 0.2273, 0.275, 0.3746], ["C", "2a", 0.241, 0.9015, 0.4383], ["C", "2a", 0.26, 0.1243, 0.4783], ["C", "2a", 0.2648, 0.7892, 0.7649], ["C", "2a", 0.3217, 0.4446, 0.8239], ["C", "2a", 0.3625, 0.6483, 0.809], ["C", "2a", 0.4079, 0.1682, 0.5259], ["H", "2a", 0.0136, 0.9085, 0.4596], ["H", "2a", 0.0285, 0.0117, 0.0219], ["H", "2a", 0.0611, 0.6505, 0.137], ["H", "2a", 0.0721, 0.7046, 0.3676], ["H", "2a", 0.1252, 0.2271, 0.0729], ["H", "2a", 0.1576, 0.2133, 0.809], ["H", "2a", 0.2219, 0.6253, 0.2145], ["H", "2a", 0.1807, 0.152, 0.5505], ["H", "2a", 0.2128, 0.0338, -0.0123], ["H", "2a", 0.2252, 0.6822, 0.0591], ["H", "2a", 0.2237, 0.4331, 0.4073], ["H", "2a", 0.2571, 0.8009, 0.5156], ["H", "2a", 0.275, 0.9862, 0.1954], ["H", "2a", 0.2953, 0.9479, 0.7516], ["H", "2a", 0.3154, 0.2646, 0.3081], ["H", "2a", 0.3235, 0.8606, 0.3711], ["H", "2a", 0.4134, 0.3226, 0.5638], ["H", "2a", 0.4369, 0.0595, 0.5962], ["H", "2a", 0.469, 0.6968, 0.8324], ["H", "2a", 0.4887, 0.1572, 0.4537], ["N", "2a", 0.0175, 0.8408, 0.6921], ["Br", "2a", 0.4595, 0.2573, 0.8841]], "relaxed_in": "r²SCAN+rVV10", "before_relaxation": {"source": "a measured one from the Crystallography Open Database", "space_group": "P2_1", "cell": {"a": 9.518, "b": 6.712, "c": 11.624, "beta": 90.85}, "sites": [["C", "2a", 0.067, 0, 0.2796], ["C", "2a", 0.0855, 0.5171, 0.756], ["C", "2a", 0.0923, 0.2123, 0.3197], ["C", "2a", 0.0917, 0.8668, 0.3856], ["C", "2a", 0.1237, 0.7159, 0.7399], ["C", "2a", 0.1424, 0.0802, 0.0762], ["C", "2a", 0.156, 0.7271, 0.1433], ["C", "2a", 0.1664, 0.9453, 0.1786], ["C", "2a", 0.1813, 0.3813, 0.7976], ["C", "2a", 0.2269, 0.2621, 0.3788], ["C", "2a", 0.2367, 0.9028, 0.4411], ["C", "2a", 0.2559, 0.1188, 0.4787], ["C", "2a", 0.2587, 0.7808, 0.7682], ["C", "2a", 0.3161, 0.451, 0.8253], ["C", "2a", 0.3545, 0.6461, 0.8112], ["C", "2a", 0.4015, 0.157, 0.5318], ["H", "2a", 0.0196, 0.8935, 0.4417], ["H", "2a", 0.0486, 0.0618, 0.0467], ["H", "2a", 0.0614, 0.6977, 0.1191], ["H", "2a", 0.0839, 0.7281, 0.363], ["H", "2a", 0.1549, 0.2164, 0.0994], ["H", "2a", 0.1575, 0.2479, 0.8071], ["H", "2a", 0.1814, 0.6441, 0.2076], ["H", "2a", 0.1865, 0.1462, 0.5381], ["H", "2a", 0.2086, 0.0482, 0.0175], ["H", "2a", 0.2187, 0.702, 0.081], ["H", "2a", 0.223, 0.3975, 0.4077], ["H", "2a", 0.2481, 0.8164, 0.5074], ["H", "2a", 0.2629, 0.968, 0.206], ["H", "2a", 0.2836, 0.9136, 0.7583], ["H", "2a", 0.3029, 0.2543, 0.3243], ["H", "2a", 0.3089, 0.8688, 0.3864], ["H", "2a", 0.4075, 0.2926, 0.5576], ["H", "2a", 0.4165, 0.069, 0.5959], ["H", "2a", 0.4451, 0.6871, 0.8306], ["H", "2a", 0.472, 0.1332, 0.4752], ["N", "2a", 0.0131, 0.8306, 0.691], ["Br", "2a", 0.4531, 0.2676, 0.8829]]}}, "measured": ["Measured at 298 K: a = 9.518 Å, b = 6.712 Å, c = 11.624 Å and β = 90.85° (Khan et al., RSC Adv., 2015; COD 7220893). The relaxed volume is 8.6% smaller. In the measured cell, the relaxed fractional coordinates put every atom but H within 0.28 Å of its measured place, and every H within 0.48 Å. A measured place of H is often rough, above all where it was found with X-rays, which hardly see H and put it too near the atom that it is bonded to."], "notes_on_the_results": {"notes": ["DFT reaches this structure both by itself and after a learned potential has taken the relaxation's first steps. No distortion of lower symmetry was looked for, except any that an order of spins or orbitals brings, so the crystal may be unstable against one.", "Its volume ends 9% smaller than in the measured structure from which it began. The calculation leaves out thermal and zero-point expansion.", "The strongest bonds, judged by their lengths, form separate C₁₆H₂₀NBr groups, and the shortest contact between those is H–H at 2.17 Å. Between atoms other than H it is C–N at 3.43 Å.", "No moments survive from a start with parallel spins.", "The band gap is indirect, from the zone-boundary point k = (0.5, 0, 0) to the zone-boundary point k = (0, 0, 0.5). The least direct gap lies at the zone-boundary point k = (0, 0, 0.5). Here k is in the reciprocal axes of the conventional cell."]}, "run_times": {"relaxation_and_ground_state": ["The learned potential PET-MAD, first guess at the structure, which DFT may not use (76 atoms): 46 s on 4 vCPUs (Intel Xeon).", "r²SCAN+rVV10 single point, 2 runs (76 atoms, 12 k-points, spin-polarised): 14 to 17 s each on 16 vCPUs (AMD EPYC).", "r²SCAN+rVV10 relaxation, 3 runs (76 atoms): from 33 s to 40 s (both of those: 12 k-points, 12 steps) on 16 vCPUs, summing to 1.8 min.", "r²SCAN+rVV10 single point with band energies, 3 runs (76 atoms, 18 k-points): from 11 s (bands at 10 k-points) to 32 s (bands at 67 k-points) on 16 vCPUs (AMD EPYC), summing to 60 s.", "Together these used 56 vCPU-minutes."]}}